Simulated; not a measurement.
{"formula": "SrPt2Zn2", "space_group": "I4/mmm", "property": "optical response and colour of a metal", "method": {"name": "r²SCAN", "program": "dft", "known_error": "In our tests on 21 metals, its reflectance near 633 nm missed the measured one by 4 percentage points in the median, but by 19 to 28 in copper, TiN and AuAl₂, and in an earlier test by 38 in VN."}, "notes": ["The spectrum is that of independent particles, without local fields or spin–orbit coupling. The free electrons' damping isn't calculated, but taken as 0.1 eV. The transitions between bands are smeared by 0.1 eV, and their lifetimes, which would smooth peaks and dips, are left out.", "A reflectance is a flat surface's at normal incidence, and the colour is that of its mirror reflection in daylight. They and ε are means over polarisations. The film is free-standing and has that mean ε, and the sunlight is AM1.5G. The sphere is far smaller than the wavelength, and a value for a range is a mean over photon energy. The dip is the lowest clear local minimum from 390 to 750 nm, and its place is only rough.", "The lowest plasmon is taken as the first energy at which ε₁ rises through zero with an ε₂ under 2, or under 5 if that zero is sharp. The strongest peak of energy loss can lie far higher. Over 8 eV ε₁ often grazes zero, so the plasmon can be many eV wide, and another zero could have counted. Its energy hasn't been tested against measurement."], "structure": {"cell": {"a": 4.229, "c": 11.03}, "sites": [["Sr", "2a", 0, 0, 0], ["Pt", "4e", 0, 0, 0.3805], ["Zn", "4d", 0, 0.5, 0.25]], "relaxed_in": "r²SCAN", "starting_structure": "a calculated one from the Open Quantum Materials Database"}, "values": {"unscreened_plasma_energy_of_free_electrons_eV": 4.98, "polarisation_of_plasmon_and_onset": "none, as they are those of the mean ε", "lowest_plasmon_eV": 11.25, "interband_onset_eV": null, "reflectance_percent": {"450 nm": 53, "550 nm": 50, "633 nm": 49, "650 nm": 48}, "permittivity_at_633_nm": {"ε1": 2.5, "ε2": 16}, "dip_in_reflectance": {"wavelength_nm": 700, "reflectance_percent": 43}, "interband_ε2": {"0.5 eV": 55, "0.75 eV": 27, "1 eV": 22, "1.25 eV": 17, "1.5 eV": 12, "2 eV": 15, "3 eV": 12, "5 eV": 4.9}, "colour_CIELAB": {"L*": 76, "a*": -2, "b*": -2, "C*": 3}, "sunlight_absorbed_by_an_opaque_piece_percent": 42, "daylight_through_a_10_nm_film_percent": 28, "width_of_hyperbolic_range_eV": 0.0, "absorption_of_a_small_sphere_in_water_um2_per_um3": {"400 to 700 nm": 17, "700 to 1350 nm": 8.6}, "mean_interband_ε2_from_800_to_2500_nm": 24}, "ground_state": {"method": "r²SCAN", "program": "dft", "energy_above_hull_meV_per_atom": 14, "magnetic_order": "none"}, "notes_on_the_results": {"notes": ["The free electrons' plasma energy is 4.98 eV (4.9 across c and 5.1 along c). The mean ε₁ first rises through zero at 1.71 eV, but with an ε₂ of 11 that is too damped to count as a plasmon. The lowest zero that is sharp, or has little loss, is the plasmon at 11.25 eV. By axis, the lowest plasmons are: none under 8 eV (a zero at 1.57 eV is too damped) across c and 6.53 eV along c.", "Up to 8 eV, the mean ε₂ of the transitions between bands has a local peak of 16 at 2.3 eV. It is already over 1 at 0.3 eV, the lowest energy that is looked at, so no onset is given. A clear window, in which it stays under 1 just above the plasmon, is looked for only where the plasmon lies under 5 eV.", "At 633 nm, by axis, ε is 6.5 + 15i across c and −5.4 + 16i along c. Depending on the polarisation, it reflects 44% across c and 58% along c, a contrast of 14 points.", "Between 0.5 and 5 eV, a small sphere of it in water absorbs with its most prominent peak at 1.60 eV, where its cross-section for each volume is 13 μm² per μm³ and ε is 0.79 + 9.7i for the polarisation that absorbs most. By 5 eV that cross-section has risen further, to 107. The sphere's plasmon needs ε₁ near −3.5 and a small ε₂.", "From 1.57 eV to 2.70 eV, ε₁ is negative for one polarisation and positive for another, and that is the widest of several such stretches. But to count as hyperbolic it has to be larger in size than ε₂ in both, and no such range is 0.05 eV wide. Within that stretch it comes nearest at 1.74 eV, where ε is 4.6 + 9.6i across c and −6.7 + 15i along c."]}, "run_times": {"this_property": ["r²SCAN single point with independent-particle optics (5 atoms, 576 k-points, 81 bands, k·p interpolation between the k-points): 47 s on 4 vCPUs (AMD EPYC)."]}}